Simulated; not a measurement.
{"fragment": "Ni(dmap)2", "formula": "NiC10H24N2O2", "covered_by": "CH3*, 4 in the cell, or 2.4 a nm²", "abbreviations": {"dmap": "1-dimethylamino-2-propoxide, C5H12NO"}, "face": "NiAl(110)", "about": "Part of a network of reactions for the thermal atomic layer deposition of NiAl on itself. The slab was cut from the crystal at rev-vdW-DF2's lattice (a = 2.881 Å), and is 6.2 Å thick, with its lowest 50% of atoms held and Al and Ni outermost. In rev-vdW-DF2 it had the lowest surface energy of 8 endings of 5 low-index faces that aren't polar, each in its smallest cell, at chemical potentials midway between those of the film's equilibria with its two neighbouring solids. In rev-vdW-DF2's tests of this slab with Cl, CO and an adatom, a finer k-mesh than the energies' moved an energy of adsorption by up to 0.02 eV (1.2%), a wider cell (where the site was the same) by 0.01 eV (1.1%), and more held layers by 0.04 eV (2.9%), where the percentages are of those energies' mean size.", "method": "Plane-wave PAW DFT in our DFT code. rev-vdW-DF2 made the structures and vibrations, from starts that learned potentials proposed, and r²SCAN+rVV10, optB88-vdW and RPBE are single points on those structures. optB88-vdW is close kin to rev-vdW-DF2, so their agreement shows little. RPBE has no dispersion, so it binds large fragments too weakly, to the slab and to each other. A star marks what is adsorbed. Energies are electronic, with no zero-point energy unless they say so. PET-MAD ran with D3 dispersion. The slab is Al56Ni56, with its lowest 56 atoms held, in a cell of 1.64 nm² by 27.5 Å, with a dipole correction. Its k-mesh is 2×2 shifted for structures and 3×3 for energies, which are extrapolated from a Gaussian smearing of 0.2 eV. Each energy had a search for lower electronic states. rev-vdW-DF2's also tested for a magnet, and the other methods have spin only where it found one. In a bond or a structure the slab's atoms are marked (s) and the layer's (l), and z is from the slab's highest atom under the layer alone. Atoms count as bonded within 1.22 times the sum of their covalent radii plus 0.1 Å, and hollows of different stacking aren't told apart. Wavenumbers are with the slab held still, so by the reduced mass the stretch of a bond to one of its atoms is too low, by up to about half where that atom is much the lighter. The layer is held still too, so the stretch of a heavy atom's bond to one of its light atoms can be several times too low. The layer's copies are spectators, and whatever the equation names is added to them. Every structure has that same count, which stay whole on the slab but are arranged anew, and its energy is taken against the layer alone, as its own search arranged it, which needn't be the lowest way. What is added can squeeze the spectators into the rest of a small cell, which can cost more than on a wide face at this coverage. Only a metal atom that is added, bare or in a complex, may bond to spectators, and not if one of its ligands is their like. Any other bond to one counts as another species, and so as another step. Whether such a layer would form, or last at a process's temperature, isn't tested here.", "the_layer_alone_in_rev-vdW-DF2": {"copies_by_their_bonds": {"C to 1 Al": 2, "C to 1 Al and 1 Ni": 2}}, "known_errors": ["Against 9 binding energies of H, O and small molecules on Ru, Rh and Ir, derived from measurements, the mean absolute error was 0.33 eV (29% of the mean size) in rev-vdW-DF2, 0.49 (43%) in r²SCAN+rVV10, 0.33 (29%) in optB88-vdW and 0.29 (25%) in RPBE. In rev-vdW-DF2, all of them were too strong. RPBE's error is mostly that of NH₃ and two alkanes, which it binds too weakly or not at all. In rev-vdW-DF2, 7 differences between them of over 0.2 eV (0.61 on average) were 25% off, and 100% had the right sign. So rev-vdW-DF2 missed our pass mark (0.2 eV and 25%, with differences under 50% off and 85% right in sign). Trends between faces are barely tested. No measured case had a halogen, a precursor or a large ligand, or was on Mo or a compound.", "In all 26 whole reactions that were checked against tabulated enthalpies (of metal halides, carbonyls and RuO₄), all four methods put the way from the gaseous precursor to the film too far uphill, by a mean 1.6 to 1.9 eV a molecule (47% to 57% of the mean size). Their spread doesn't show this error, and how it's shared among the steps is unknown.", "That check is of clean faces. Among spectators only two values were checked, water's binding among O on Ru and CO's barrier to burning among O on Rh (with 0.44 of a layer, against the measured 0.5), and the mean absolute error was 0.18 eV (20% of the mean size) in rev-vdW-DF2, 0.33 (37%) in r²SCAN+rVV10, 0.18 (21%) in optB88-vdW and 0.27 (30%) in RPBE. These are too few for a pass.", "A lower arrangement may exist. A fragment that is no step's reactant has seldom had such a start.", "Of 161 random states and tops on covered faces, a search twice as long from another seed found one lower by over 0.1 eV for 29 (18%), by 1.12 eV at most, and only a higher one for 25. It found one for 1 of the 2 that had none.", "In 14 random cases with no spin in the narrower cells, VASP's r²SCAN+rVV10 gave the saddles' heights over their two ends within 0.008 eV of this program's on average (1.0% of their mean size), and 0.04 eV at worst."], "search": "The learned potential PET-MAD relaxed 56 starts, and then 32 changes to the lowest. The starts brought the free molecule down onto the layer or into a hole in it, or took its poses from the clean face, so a lower form may lie behind a barrier. One more had DFT's state on the clean face, held while the spectators settled. Another learned potential relaxed the lowest again. DFT relaxed 7 of the proposed structures. The given state is from one that was taken from the path of a step.", "reaction": "Ni(dmap)2(g) → Ni(dmap)2*", "its_energy_eV": {"covered": {"rev-vdW-DF2": -1.89, "r²SCAN+rVV10": -2.45, "optB88-vdW": -2.15, "RPBE": 0.17, "range": "2.62 eV, 157% of their mean size (0.56 eV without RPBE)", "signs": "differ, but only by RPBE's"}, "clean": {"rev-vdW-DF2": -2.03, "r²SCAN+rVV10": -2.5, "optB88-vdW": -2.34, "RPBE": -0.29}}, "rise_from_the_clean_face_eV": {"rev-vdW-DF2": 0.14, "r²SCAN+rVV10": 0.05, "optB88-vdW": 0.19, "RPBE": 0.46, "range": "0.41 eV, 195% of their mean size (0.14 eV without RPBE)", "signs": "agree"}, "in_rev-vdW-DF2": {"bonded": "O to 1 Al (×2)", "bonded_on_the_clean_face": "O to 1 Al (×2)", "bonds_to_the_slab_Å": {"O8–Al(s)": [1.84], "O27–Al(s)": [1.85]}, "own_bonds_Å": {"C2–C6": 1.52, "Ni1–O8": 2.0, "C6–O8": 1.43, "C6–C9": 1.52, "Ni1–N12": 2.23, "C9–N12": 1.49, "N12–C13": 1.48, "N12–C17": 1.48, "C21–C25": 1.53, "Ni1–O27": 2.05, "C25–O27": 1.43, "C25–C28": 1.52, "Ni1–N31": 2.12, "C28–N31": 1.49, "N31–C32": 1.48, "N31–C36": 1.48}, "bader_charge_e": -0.83, "bader_charges_e": {"Ni1": 0.72, "C2": 0.02, "C6": 0.49, "O8": -1.28, "C9": 0.28, "N12": -0.93, "C13": 0.32, "C17": 0.3, "C21": 0.02, "C25": 0.51, "O27": -1.27, "C28": 0.28, "N31": -0.93, "C32": 0.3, "C36": 0.31}, "work_function_eV": {"the_layer_alone": 4.51, "with_it": 3.06}, "moment_of_the_cell_μB": 1.22, "to_the_nearest_spectators_Å": ["H22–H(l) 2.15", "H18–H(l) 2.39", "H22–H(l) 2.53"], "structure_Å": "Ni1 0.00 0.00 2.72; C2 0.27 -3.20 3.82; H3 1.07 -3.78 3.33; H4 0.75 -2.34 4.31; H5 -0.20 -3.84 4.58; C6 -0.73 -2.74 2.77; H7 -1.04 -3.64 2.18; O8 -0.12 -1.81 1.88; C9 -2.02 -2.09 3.26; H10 -2.56 -2.72 3.98; H11 -2.66 -1.96 2.37; N12 -1.79 -0.73 3.83; C13 -1.63 -0.85 5.30; H14 -0.70 -1.38 5.55; H15 -1.61 0.14 5.75; H16 -2.48 -1.41 5.73; C17 -2.97 0.11 3.56; H18 -3.07 0.24 2.47; H19 -2.85 1.09 4.03; H20 -3.89 -0.36 3.96; C21 3.29 0.22 3.96; H22 4.09 -0.44 3.60; H23 3.73 0.90 4.70; H24 2.54 -0.42 4.45; C25 2.68 0.99 2.79; H26 3.52 1.42 2.20; O27 1.91 0.13 1.97; C28 1.80 2.19 3.13; H29 2.32 2.91 3.80; H30 1.60 2.70 2.18; N31 0.49 1.81 3.72; C32 -0.47 2.91 3.48; H33 -0.63 3.04 2.40; H34 -0.08 3.87 3.89; H35 -1.43 2.68 3.95; C36 0.63 1.66 5.19; H37 1.14 2.55 5.61; H38 1.21 0.77 5.44; H39 -0.36 1.60 5.65; Al(s) -0.33 -1.80 0.06; Al(s) 1.97 0.05 0.12; H(l) 4.01 -1.40 1.67; H(l) -5.41 0.24 1.99; H(l) 6.29 -1.09 2.53"}, "run_times": ["a search for a fragment's layers with the learned potential PET-MAD (208 atoms): 7,229 s on 16 vCPUs (AMD EPYC).", "anneals by molecular dynamics, and relaxations with a learned potential, and not DFT (128 atoms): 159 s on one shared H100.", "relaxations with a learned potential, and not DFT, 2 runs (128 to 167 atoms): 1 to 2 s each on one shared H100.", "rev-vdW-DF2 relaxation of a slab in our DFT code, 11 runs (128 to 167 atoms): 137 to 1,694 s each on 16 vCPUs (AMD EPYC, Intel Xeon).", "rev-vdW-DF2 single point on a slab in our DFT code, with a search for lower electronic states, 3 runs (128 atoms): 50 to 479 s each on 16 vCPUs (AMD EPYC).", "a search for a fragment's poses with the learned potential PET-MAD (151 atoms): 1,405 s on 16 vCPUs (AMD EPYC).", "a search for a fragment's poses among spectators with the learned potential PET-MAD (167 atoms): 784 s on 16 vCPUs (Intel Xeon).", "a search for spectators' places around a held fragment with the learned potential PET-MAD (167 atoms): 247 s on 16 vCPUs (AMD EPYC).", "r²SCAN+rVV10 single point on a slab in our DFT code, with a search for lower electronic states (128 atoms): 806 s on 16 vCPUs (Intel Xeon).", "optB88-vdW single point on a slab in our DFT code, with a search for lower electronic states (128 atoms): 102 s on 16 vCPUs (AMD EPYC).", "RPBE single point on a slab in our DFT code, with a search for lower electronic states (128 atoms): 132 s on 16 vCPUs (Intel Xeon).", "rev-vdW-DF2 single point on a slab in our DFT code, with a search for lower electronic states (167 atoms): 208 s on 32 vCPUs (AMD EPYC).", "rev-vdW-DF2 force constants of an adsorbate by finite differences in our DFT code, 7 runs (167 atoms): 1,278 to 4,236 s each on 16 vCPUs (AMD EPYC, Intel Xeon).", "r²SCAN+rVV10 single point on a slab in our DFT code, with a search for lower electronic states (167 atoms): 280 s on 32 vCPUs (AMD EPYC).", "optB88-vdW single point on a slab in our DFT code, with a search for lower electronic states (167 atoms): 299 s on 32 vCPUs (AMD EPYC).", "RPBE single point on a slab in our DFT code, with a search for lower electronic states (167 atoms): 137 s on 32 vCPUs (AMD EPYC)."]}